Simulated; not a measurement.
{"fragment": "CHCHCCCHCHC", "formula": "C7H4", "face": "Ir(100)", "about": "Part of a network of reactions for the thermal atomic layer deposition of Ir on itself. The slab was cut from the crystal at rev-vdW-DF2's lattice (a = 3.859 Å), and is 7.7 Å thick, with its lowest 60% of atoms held. In rev-vdW-DF2 its surface energy is 22% above that of the lowest face that was tried, (111). In rev-vdW-DF2's tests of this slab with Cl, CO and an adatom, a finer k-mesh than the energies' moved an energy of adsorption by up to 0.009 eV (0.5%), a wider cell (where the site was the same) by 0.02 eV (0.9%), and more held layers by 0.06 eV (3.3%), where the percentages are of those energies' mean size. This face is as it was cut. A real clean Ir(100) takes on a denser, nearly hexagonal top layer, which many adsorbates undo, and which wasn't calculated.", "method": "Plane-wave PAW DFT. rev-vdW-DF2 made the structures and vibrations, from starts that learned potentials proposed, and r²SCAN+rVV10, optB88-vdW and RPBE are single points on those structures. optB88-vdW is close kin to rev-vdW-DF2, so their agreement shows little, and RPBE has no dispersion, so it binds large fragments too weakly. A star marks what is adsorbed. Each fragment is alone in its cell on a clean face, where a film that grows is crowded and rough. Energies are electronic, with no zero-point energy unless they say so. The slab is Ir80, with its lowest 48 atoms held, in a cell of 1.19 nm² by 25 Å, with a dipole correction. Its k-mesh is 2×2 shifted for structures and 3×3 shifted for energies, which are extrapolated from a Gaussian smearing of 0.2 eV. Each energy had a search for lower electronic states. rev-vdW-DF2's also tested for a magnet, and the other methods have spin only where it found one. Free molecules and solids were relaxed in rev-vdW-DF2 too, in cells and meshes of their own, and each method has one cutoff for them and the slab. Atoms count as bonded within 1.22 times the sum of their covalent radii plus 0.1 Å, and hollows of different stacking aren't told apart. Wavenumbers are with the slab held still, so by the reduced mass the stretch of a bond to one of its atoms is too low, by up to about half where that atom is much the lighter.", "search": "The learned potential PET-MAD relaxed 112 starts, which were made by docking it at random sites. It then tried 96 changes to the lowest. Another learned potential relaxed 144 more starts. DFT relaxed 5 of the proposed structures.", "known_errors": ["Against 9 binding energies of H, O and small molecules on Ru, Rh and Ir, derived from measurements, the mean absolute error was 0.33 eV (29% of the mean size) in rev-vdW-DF2, 0.49 (43%) in r²SCAN+rVV10, 0.33 (29%) in optB88-vdW and 0.29 (25%) in RPBE. In rev-vdW-DF2, all of them were too strong. RPBE's error is mostly that of NH₃ and two alkanes, which it binds too weakly or not at all. In rev-vdW-DF2, 7 differences between them of over 0.2 eV (0.61 on average) were 25% off, and 100% had the right sign. So rev-vdW-DF2 missed our pass mark (0.2 eV and 25%, with differences under 50% off and 85% right in sign). Trends between faces are barely tested. No measured case had a halogen, a precursor or a large ligand, or was on Mo or a compound.", "A random 75 early fragments were searched again, about three times as hard and from another seed. In rev-vdW-DF2 that found a state over 0.1 eV lower (3% of a mean formation energy) in 6 of them, by at most 0.8 eV. The larger ones among them had had about 50 to 65 starts on PET-MAD, where later ones have 112."], "first_starts_that_became_something_else_on_PET-MAD": {"cyclo[C(CHCHC)CCHCH]*": 3, "CCHCHCCHCHC*": 3, "CHCCCCHCHC* + H*": 3, "CCHCHCCCHC* + H*": 3, "others": 16}, "formation_energy_eV": {"reaction": "7 CH4(g) → CHCHCCCHCHC* + 12 H2(g)", "rev-vdW-DF2": 5.76, "r²SCAN+rVV10": 6.35, "optB88-vdW": 6.02, "RPBE": 8.3, "range": "2.54 eV, 38% of their mean size (0.59 eV without RPBE)", "signs": "agree"}, "in_rev-vdW-DF2": {"bonded": "C to 2 Ir (×4); C to 1 Ir (×2)", "bonds_to_the_slab_Å": {"C1–Ir(s)": [1.91, 2.03], "C4–Ir(s)": [2.19], "C6–Ir(s)": [2.09, 2.24], "C7–Ir(s)": [2.01, 2.15], "C8–Ir(s)": [2.31], "C10–Ir(s)": [2.11, 2.11]}, "own_bonds_Å": {"C1–C2": 1.43, "C2–C4": 1.45, "C4–C6": 1.44, "C6–C7": 1.46, "C7–C8": 1.43, "C8–C10": 1.48}, "bader_charge_e": -0.87, "bader_charges_e": {"C1": -0.32, "C2": -0.07, "C4": -0.07, "C6": -0.17, "C7": -0.24, "C8": -0.04, "C10": -0.24}, "work_function_eV": {"clean": 5.81, "with_it": 4.87}, "d_band_centre_of_the_bonded_atoms_when_clean_eV": -2.02, "largest_move_of_a_slab_atom_Å": 0.26, "wavenumbers_cm-1": "179 216 274 292 357 370 384 427 465 478 498 522 586 672 727 743 774 856 867 928 993 1035 1114 1151 1158 1229 1308 1337 1397 2977 3017 3064 3089", "poses_and_their_eV_above_it_on_the_structures_mesh": [["C to 2 Ir (×4); C to 1 Ir (×2)", 0.0], ["C to 3 Ir; C to 1 Ir (×3); C to 2 Ir (×3)", 0.33], ["C to 2 Ir (×4); C to 1 Ir", 0.35]], "structure_Å": "C1 0.00 0.00 1.28; C2 1.16 -0.20 2.09; H3 1.58 0.57 2.74; C4 1.50 -1.60 2.24; H5 2.25 -1.96 2.95; C6 0.60 -2.49 1.54; C7 0.70 -3.94 1.43; C8 0.06 -5.09 2.00; H9 -0.60 -4.98 2.87; C10 0.47 -6.46 1.62; H11 0.41 -7.19 2.44; Ir(s) -0.77 -1.58 0.26; Ir(s) -0.84 1.21 0.07; Ir(s) 2.08 -1.59 0.12; Ir(s) -0.91 -4.30 0.06; Ir(s) 2.05 -4.28 -0.02; Ir(s) -0.82 -7.01 0.03; Ir(s) 1.87 -6.94 0.11"}, "run_times": ["a search for a fragment's poses with the learned potential PET-MAD (91 atoms): 722 s on 16 vCPUs (AMD EPYC).", "relaxations with a learned potential, and not DFT (91 atoms): 20 s on one shared H100.", "rev-vdW-DF2 relaxation of a slab, 6 runs (80 to 91 atoms): 58 to 266 s each on 16 vCPUs (AMD EPYC, Intel Xeon).", "rev-vdW-DF2 single point on a slab, with a search for lower electronic states, 3 runs (80 to 91 atoms): 29 to 641 s each on 16 vCPUs (AMD EPYC, Intel Xeon).", "r²SCAN+rVV10 single point on a slab, with a search for lower electronic states, 2 runs (80 to 91 atoms): 193 to 265 s each on 16 vCPUs (AMD EPYC).", "optB88-vdW single point on a slab, with a search for lower electronic states, 2 runs (80 to 91 atoms): 49 to 107 s each on 16 vCPUs (AMD EPYC, Intel Xeon).", "RPBE single point on a slab, with a search for lower electronic states, 2 runs (80 to 91 atoms): 56 to 131 s each on 16 vCPUs (AMD EPYC, Intel Xeon).", "rev-vdW-DF2 force constants of an adsorbate by finite differences in the DFT code, 2 runs (91 atoms): 753 to 986 s each on 16 vCPUs (AMD EPYC, Intel Xeon)."]}